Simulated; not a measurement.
{"material": "amorphous Hf₈₃La₁₀Sc₇ oxide", "family": "amorphous high-κ oxides", "design": {"base": "Hf", "second": "Sc", "second_percent": 7, "third": "La", "third_percent": 10, "fourth": null, "fourth_percent": 0, "nitrogen": 0}, "nominal_atomic_percent": {"Hf": 28.47, "La": 3.43, "O": 65.69, "Sc": 2.4}, "method": "One cell of this glass, which learned potentials quenched from the melt and DFT then relaxed. One cell's values scatter about the glass's. Springs kept the hot anions from pairing. So fast a quench leaves more disorder than a real glass has, and the composition may really crystallise or unmix. VASP then calculated the cells in r²SCAN+rVV10 at one k-point, without spin. A cell counts as relaxed if no force is over 0.15 eV/Å. A learned potential proposes how the ions follow a strain or a field, and directions in which it slides are pinned. That can leave one cell's modulus a fifth too high. The moduli are Voigt's averages, an upper bound. Neighbours are counted within 1.32 times the cation's usual distance to its three nearest anions, and their means are over the cations. The mean bond length averages each kind of bond's median. The formation energy is from the elements' crystals and molecules, whose runs had their own cutoff and k-meshes, with no correction. The electrons' responses are plain r²SCAN's. The spectrum is of independent electrons on a finer mesh, with the empty bands raised by HSE06's shift. Tauc's line is fitted where α is 30,000 to 200,000 per cm, and no gap is given where it ends well below the cells' lowest transitions. The index is at 633 nm, from ε∞ in a finite field, with that spectrum's dispersion.", "check_against_measurements": {"summary": "Against measurements on dense films and bulk glasses of oxides and oxynitrides, this method's mean error, and its root-mean-square error in a change, were: density 1% low and 5% (45 cases); Young's modulus 18% low and 21% (29 cases); index 1% high and 3% (34 cases); dielectric constant κ 3% low and 37% (76 cases); Tauc gap 13% low and 23% (31 cases, and 1 with no value). Over amorphous materials of all sorts, they were 1% high and 2% for 50 bond lengths, and 1% high and 13% for 53 coordination numbers. No formation energy or thermal conductivity was compared.", "properties": {"density": {"bar": "met", "least_change_taken_as_resolved": "12%"}, "Young's modulus": {"bar": "missed, with an error in a change of 21% (23% among films), against a bar of 11% and 64% for predicting no change", "least_change_taken_as_resolved": "26%"}, "refractive index": {"bar": "missed, with an error in a change of 4.1% among films, against a bar of 3.5% and 19% for predicting no change", "least_change_taken_as_resolved": "7%"}, "dielectric constant κ": {"bar": "missed, with an error in a change of 37% (45% among films), against a bar of 15% and 90% for predicting no change", "least_change_taken_as_resolved": "57%"}, "Tauc gap": {"bar": "missed, with an error in a change of 23%, against a bar of 9% and 39% for predicting no change", "least_change_taken_as_resolved": "26%"}, "mean bond length": {"bar": "missed, with an error in a change of 2.7% among films, against a bar of 2% and 22% for predicting no change", "least_change_taken_as_resolved": "4%"}, "mean coordination number": {"bar": "missed, with an error in a change of 13% (15% among films), against a bar of 10% and 69% for predicting no change", "least_change_taken_as_resolved": "17%"}}}, "atoms_in_the_cell": {"Hf": 29, "La": 3, "O": 67, "Sc": 3}, "density_g_per_cm3": 8.61, "youngs_modulus_gpa": 115.479, "mean_coordination": 6.286, "mean_bond_length_angstrom": 2.137, "formation_energy_ev_per_atom": -3.74, "bulk_modulus_gpa": 113.946, "shear_modulus_gpa": 43.377, "failures": [], "structure_from_the_learned_potential": {"cubic_cell_side_angstrom": 10.958, "positions_angstrom": {"Hf": [[1.388, 2.127, 3.138], [3.522, 1.011, 8.698], [10.358, 3.747, 0.254], [6.443, 9.471, 1.345], [5.106, 8.859, 7.055], [0.794, 5.203, 8.569], [9.188, 6.988, 3.073], [2.07, 5.585, 0.575], [1.562, 7.565, 6.33], [7.89, 6.821, 0.005], [3.325, 5.098, 6.514], [0.344, 10.295, 7.404], [0.724, 9.333, 3.357], [6.455, 6.185, 4.767], [9.178, 3.75, 4.672], [4.358, 3.729, 3.174], [0.11, 0.47, 10.941], [8.497, 9.804, 8.999], [4.828, 6.586, 1.375], [3.862, 8.399, 4.153], [9.228, 2.545, 8.313], [9.292, 0.46, 2.86], [6.093, 3.534, 6.885], [0.849, 2.386, 6.309], [4.039, 0.793, 5.617], [1.221, 5.803, 3.517], [2.785, 7.853, 9.419], [3.069, 10.519, 1.196], [7.533, 4.102, 1.799]], "La": [[7.972, 9.681, 5.358], [8.685, 6.773, 7.536], [6.715, 1.451, 10.586]], "O": [[9.047, 5.566, 1.187], [1.164, 6.671, 10.088], [7.3, 3.174, 8.374], [5.261, 5.63, 3.126], [4.52, 2.063, 7.117], [8.203, 0.832, 8.769], [0.97, 10.133, 1.333], [4.469, 2.232, 9.988], [10.583, 10.295, 9.348], [8.758, 2.703, 2.932], [4.639, 7.65, 8.521], [3.137, 8.96, 10.949], [3.018, 1.624, 1.995], [7.286, 3.049, 5.324], [0.004, 6.616, 7.307], [1.818, 8.893, 7.957], [2.843, 9.865, 3.124], [0.639, 9.333, 5.598], [1.646, 5.604, 5.48], [1.57, 4.022, 10.27], [7.874, 7.904, 1.833], [0.495, 2.237, 1.247], [8.403, 3.118, 0.279], [10.529, 2.17, 9.809], [10.42, 1.184, 7.115], [4.569, 10.452, 8.186], [7.828, 5.175, 3.568], [8.261, 7.302, 4.879], [5.955, 0.098, 5.387], [9.5, 9.341, 7.213], [7.242, 10.107, 10.58], [9.909, 3.648, 6.684], [3.701, 7.138, 5.966], [6.324, 5.297, 0.617], [0.288, 0.44, 3.466], [7.034, 8.956, 7.605], [6.955, 5.456, 6.501], [2.378, 3.973, 3.544], [0.05, 2.903, 4.499], [2.298, 0.742, 10.409], [3.687, 9.712, 5.677], [1.908, 7.735, 4.257], [9.591, 9.394, 3.419], [4.731, 4.693, 7.958], [5.038, 8.331, 2.47], [1.827, 3.782, 7.398], [9.973, 4.609, 9.334], [2.219, 1.591, 4.983], [4.795, 4.504, 5.248], [9.329, 0.427, 0.858], [2.826, 6.581, 2.18], [8.958, 7.948, 9.726], [5.034, 10.856, 0.908], [7.24, 10.85, 2.639], [0.117, 7.452, 2.624], [6.004, 7.726, 0.103], [6.043, 2.855, 2.24], [3.771, 6.281, 10.549], [7.32, 6.001, 9.203], [1.986, 0.82, 7.397], [10.245, 5.452, 4.111], [8.565, 0.807, 4.703], [4.711, 2.02, 4.221], [3.675, 4.261, 1.219], [2.462, 6.288, 7.951], [5.797, 8.115, 5.109], [0.587, 4.849, 1.682]], "Sc": [[5.405, 5.935, 9.341], [2.927, 2.655, 0.251], [6.712, 1.497, 4.015]]}}, "structure_relaxed_by_dft": {"cubic_cell_side_angstrom": 10.946, "positions_angstrom": {"Hf": [[1.376, 2.132, 3.138], [3.505, 1.04, 8.68], [10.365, 3.737, 0.264], [6.428, 9.447, 1.324], [5.089, 8.854, 7.018], [0.811, 5.21, 8.585], [9.188, 7.011, 3.069], [2.064, 5.607, 0.604], [1.569, 7.563, 6.335], [7.901, 6.788, 0.001], [3.329, 5.086, 6.518], [0.338, 10.288, 7.393], [0.732, 9.321, 3.359], [6.453, 6.162, 4.757], [9.147, 3.749, 4.669], [4.357, 3.719, 3.183], [0.113, 0.462, 10.921], [8.485, 9.78, 8.984], [4.831, 6.566, 1.367], [3.851, 8.349, 4.124], [9.22, 2.555, 8.323], [9.277, 0.456, 2.85], [6.085, 3.52, 6.872], [0.835, 2.4, 6.296], [3.996, 0.774, 5.63], [1.213, 5.788, 3.539], [2.77, 7.859, 9.418], [3.07, 10.526, 1.207], [7.553, 4.079, 1.795]], "La": [[7.949, 9.669, 5.346], [8.688, 6.763, 7.515], [6.715, 1.445, 10.566]], "O": [[9.066, 5.533, 1.182], [1.159, 6.679, 10.089], [7.273, 3.129, 8.366], [5.237, 5.642, 3.141], [4.484, 2.096, 7.102], [8.225, 0.825, 8.78], [0.972, 10.13, 1.344], [4.467, 2.243, 9.978], [10.572, 10.268, 9.331], [8.79, 2.706, 2.905], [4.614, 7.68, 8.513], [3.147, 8.95, 0.015], [3.021, 1.646, 2.001], [7.252, 3.028, 5.284], [0.019, 6.608, 7.307], [1.815, 8.899, 7.955], [2.849, 9.84, 3.121], [0.639, 9.331, 5.591], [1.646, 5.592, 5.493], [1.566, 4.039, 10.281], [7.87, 7.888, 1.809], [0.491, 2.222, 1.248], [8.397, 3.106, 0.248], [10.546, 2.163, 9.801], [10.409, 1.196, 7.122], [4.536, 10.476, 8.113], [7.817, 5.167, 3.554], [8.248, 7.293, 4.876], [5.916, 0.079, 5.397], [9.483, 9.335, 7.187], [7.216, 10.085, 10.548], [9.866, 3.645, 6.665], [3.699, 7.118, 5.961], [6.341, 5.295, 0.649], [0.282, 0.439, 3.471], [7.021, 8.942, 7.597], [6.993, 5.408, 6.474], [2.379, 3.966, 3.552], [0.042, 2.921, 4.488], [2.293, 0.753, 10.407], [3.66, 9.674, 5.645], [1.894, 7.718, 4.264], [9.582, 9.361, 3.41], [4.757, 4.727, 7.936], [5.043, 8.321, 2.445], [1.82, 3.778, 7.404], [9.967, 4.588, 9.308], [2.197, 1.594, 4.977], [4.802, 4.498, 5.243], [9.309, 0.416, 0.845], [2.834, 6.591, 2.202], [8.954, 7.931, 9.711], [5.034, 10.856, 0.924], [7.233, 10.81, 2.641], [0.136, 7.438, 2.608], [6.008, 7.692, 0.072], [6.046, 2.85, 2.255], [3.758, 6.281, 10.539], [7.316, 5.974, 9.19], [1.984, 0.823, 7.364], [10.226, 5.464, 4.114], [8.54, 0.818, 4.689], [4.676, 2.006, 4.234], [3.681, 4.285, 1.231], [2.468, 6.291, 7.947], [5.785, 8.096, 5.096], [0.599, 4.823, 1.706]], "Sc": [[5.4, 5.981, 9.329], [2.932, 2.677, 0.255], [6.658, 1.463, 4.001]]}}, "run_times": ["melt and quench on the learned potential PET-MAD-S 1.6 (with VASP's single points, to correct its pressure), 6 runs (99 to 102 atoms): 5,131 to 14,437 s each on 4 vCPUs (AMD EPYC).", "r²SCAN+rVV10 relaxation in VASP, 6 runs (99 to 102 atoms): 563 to 7,114 s each on 16 vCPUs (AMD EPYC, Intel Xeon).", "r²SCAN response to a field in VASP, 4 runs (99 to 102 atoms): 2,661 to 2,906 s each on 16 vCPUs (AMD EPYC).", "r²SCAN+rVV10 force constants in VASP, 4 runs (99 to 102 atoms): 900 to 1,100 s each on 16 vCPUs (AMD EPYC).", "r²SCAN+rVV10 elastic constants in VASP, 6 runs (99 to 102 atoms): 1,417 to 2,718 s each on 16 vCPUs (AMD EPYC).", "HSE06 levels in VASP, 4 runs (99 to 102 atoms): 220 to 593 s each on 16 vCPUs (AMD EPYC, Intel Xeon).", "r²SCAN optical spectrum in VASP, 4 runs (99 to 102 atoms): 884 to 1,064 s each on 16 vCPUs (AMD EPYC, Intel Xeon)."]}